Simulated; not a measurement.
{"formula": "AuAlBr5", "space_group": "C2/c", "property": "relaxed structure and formation energy", "method": {"name": "r²SCAN+rVV10", "program": "dft", "known_error": "On layered crystals in our tests, it missed measured formation enthalpies by 0.08 eV per atom and volumes by 1.9% on average. Its competing phases and elements may have used any of our builds. Put on one zero, their energies agreed within 0.13 meV per atom in nine of ten, but about one magnetic run in fifty ended in another state."}, "notes": ["A learned potential took the relaxation's first steps, and DFT finished it. No distortion of lower symmetry was looked for, except any that an order of spins or orbitals brings, so the crystal may be unstable against one.", "The values with spin–orbit coupling rest on a further run, with no atom moved. All the others leave it out.", "The hull is built from a list of measured and predicted phases of these elements, in the same method. Most of those were relaxed by a learned potential and then loosely by DFT, which in a few left the potential's cell as it was.", "In our tests the cohesive energies of 22 transition metals missed by 0.4 eV per atom on average, and a compound carries its elements' errors in proportion.", "A label such as Br1 counts that element's sites, in the structure's order.", "The formation energy is relative to fcc Au, fcc Al and solid Br₂.", "Our list of phases has no other structure of this formula, so none was compared."], "caution": "Some of these results are doubtful; see the notes after them.", "values": {"formation_energy_eV_per_atom": -0.718, "energy_above_hull_meV_per_atom": 60, "cohesive_energy_eV_per_atom": 2.86, "band_gap_eV": 0.0, "states_at_fermi_level_per_eV_per_atom": 0.06, "unenhanced_sommerfeld_coefficient_mJ_per_K2_per_mol_of_atoms": 0.13, "density_g_per_cm3": 4.76, "volume_Å3_per_atom": 31.09, "magnetic_order": "none", "formation_energy_with_spin_orbit_eV_per_atom": -0.71, "band_gap_with_spin_orbit_eV": 0.0, "states_at_fermi_level_with_spin_orbit_per_eV_per_atom": 0.06, "dimensions_of_bonding": 2, "is_polar": false, "nearest_neighbours_Å": {"Al–Br": 2.25, "Au–Br": 2.48}, "neighbours": {"Au": "4 Br (2 at 2.48 and 2 at 2.63 Å) [AuBr₄ square]", "Al": "4 Br (2 at 2.25 and 2 at 2.40 Å) [AlBr₄ tetrahedron, angles 90 to 116°]", "Br1": "2 Au at 2.63 Å (163° apart)", "Br2": "1 Al at 2.40 Å and 1 Au at 2.48 Å (Al–Br–Au 110°)", "Br3": "1 Al at 2.25 Å"}, "shortest_distances_of_other_pairs_Å": {"Au–Al": 3.99}, "lowest_mixture_of_other_formulas": [{"formula": "AlBr3", "space_group": "C2/m", "share_of_atoms": 0.571, "formation_energy_eV_per_atom": -1.246, "structure_is_by_analogy": true}, {"formula": "AuBr3", "space_group": "P2_1/c", "share_of_atoms": 0.381, "formation_energy_eV_per_atom": -0.172, "structure_is_from": "the Materials Project"}, {"formula": "Au", "share_of_atoms": 0.048}], "energy_above_that_mixture_meV_per_atom": 60}, "structure": {"cell": {"a": 9.4, "b": 10.607, "c": 9.489, "beta": 113.09}, "sites": [["Au", "4c", 0.25, 0.25, 0], ["Al", "4e", 0, 0.19, 0.25], ["Br", "4e", 0, 0.7135, 0.25], ["Br", "8f", 0.1165, 0.3495, 0.1511], ["Br", "8f", 0.1655, 0.0775, 0.4472]], "relaxed_in": "r²SCAN+rVV10", "before_relaxation": {"source": "a calculated one from the Alexandria database", "space_group": "C2/c", "cell": {"a": 9.557, "b": 12.246, "c": 9.651, "beta": 112.98}, "sites": [["Au", "4c", 0.25, 0.25, 0], ["Al", "4e", 0, 0.1847, 0.25], ["Br", "4e", 0, 0.7273, 0.25], ["Br", "8f", 0.1127, 0.3283, 0.1503], ["Br", "8f", 0.1751, 0.0858, 0.4345]]}}, "notes_on_the_results": {"notes": ["The states at the Fermi level are averaged over about 0.1 eV. Its bands overlap so little that this average may be what gives it most of them, so they and the Sommerfeld coefficient are only rough.", "Through its 4 Br, Au shares corners with 2 Au (Au–Br–Au 163°) and 2 Al. Through its 4 Br, Al shares corners with 2 Au.", "The strongest bonds, judged by their lengths, form layers, and the shortest contact between those is Br–Br at 3.52 Å.", "The AlBr₃ in the mixture lies 26 meV per atom below a measured form, which is in space group P2_1/c (COD 1557154).", "No lower state came from starting with parallel or opposed spins.", "It has no gap, as the valence and conduction bands overlap, by at least 0.06 eV.", "With spin–orbit coupling it has no gap, as the valence and conduction bands overlap by at least 0.06 eV. Without it there is none, as they overlap by at least 0.06 eV. The two overlaps come from different k-points, so a change in them needn't all be the coupling's.", "Its bands, in r²SCAN+rVV10, touch or overlap only slightly, and that functional can close a real gap."]}, "run_times": {"relaxation_and_ground_state": ["The learned potential PET-MAD, first guess at the structure, which DFT may not use (14 atoms): 20 s on 4 vCPUs (AMD EPYC).", "r²SCAN+rVV10 single point, 8 runs: from 5 s (14 atoms, 45 k-points, spin-polarised, light settings) to 26 s (28 atoms, 24 k-points, spin-polarised, light settings) on 16 vCPUs (Intel Xeon), summing to 2.0 min.", "r²SCAN+rVV10 single point, 3 runs (14 atoms, light settings): from 5 s (48 k-points) to 6 s (45 k-points) on 4 vCPUs (AMD EPYC), summing to 16 s.", "r²SCAN+rVV10 relaxation, 2 runs (14 atoms): 32 s (245 k-points, 5 steps) and 51 s (45 k-points, 10 steps) on 16 vCPUs (Intel Xeon).", "r²SCAN+rVV10 single point with band energies, 2 runs (14 atoms, 63 k-points): 12 s (bands at 109 k-points) and 13 s (bands at 40 k-points) on 16 vCPUs (Intel Xeon).", "r²SCAN+rVV10 single point with density of states (14 atoms, 45 k-points, 360-point k-mesh for the density of states): 11 s on 16 vCPUs (Intel Xeon).", "r²SCAN+rVV10+SOC single point with density of states (14 atoms, 45 k-points, 360-point k-mesh for the density of states): 45 s on 16 vCPUs (Intel Xeon).", "r²SCAN+rVV10+SOC single point with band energies (14 atoms, 45 k-points, bands at 11 k-points): 25 s on 16 vCPUs (Intel Xeon).", "Together these used 85 vCPU-minutes."]}}